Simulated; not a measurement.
{"property": "how strain changes a hop's barrier", "host": "wurtzite GaN", "formula": "GaN", "defect": "an interstitial Ge", "symbol": "Ge_i", "method": "Plane-wave PAW DFT, in a supercell of 156 sites with one k-point away from Γ, Gaussian smearing of 0.01 eV and no symmetry, at 0 K and without vibrations, dispersion or spin–orbit coupling. The starts are the lowest form and the highest saddle of the lowest path for long-range travel that a search with elastic bands had found in r²SCAN, without strain and with an older build. r²SCAN relaxed the atoms to 0.005 eV/Å without strain, and to 0.01 at each strain of the series. The saddle, to twice those forces, came from a minimum-mode search that tested its curvature and order once but not its ends, and was mostly followed by relaxations across that mode and our own Newton steps along it. HSE06 and PBEsol each moved the atoms again, without strain. Each method has its own lattice and elastic constants, and its cutoff's middle is 570 eV in r²SCAN, 510 eV in HSE06 and 510 eV in PBEsol. Each relaxed cell was searched for lower electronic states. A strained one starts from the unstrained structure and magnetic order, so another form may come lower under strain. Dipoles come from the stress less the perfect supercell's, averaged over the defect's own symmetry. Charged formation energies have Kumagai and Oba's correction, with r²SCAN's static permittivity and its slope in the strain. Their dipoles take the band edge's own slope, in place of the program's estimated offset. A barrier is a plain difference of energies.", "known_error": "This kind missed its check against measurements. The main methods missed five measured migration volumes, all small, by 93% of their mean size on average. Only one was in a host with a gap, germanium, where r²SCAN has the right sign but over twice the size. No saddle's anisotropy was checked. A migration volume can depend on the supercell's size, mostly in oxides and Ge. In r²SCAN a larger supercell changed 13 of 77 migration volumes by over 10% and 0.5 Å³, with a median of 19% among those. Ten of them were among the 32 in oxides, and two among the five in Ge.", "definitions": "Strain and stress are positive in tension. The conventional cell's a lies along x and its b in the plane of x and y, and tensors are listed as xx, yy, zz, yz, xz and xy. The elastic dipole is minus the formation energy's slope in the strain, with the atoms' chemical potentials fixed. The relaxation volume is that energy's slope in the pressure, where 1 Å³ is 6.24 meV/GPa. It's the crystal's change of volume at a fixed number of sites. An atom's listed neighbours are only its nearest, and may leave out bonds that are over about a tenth longer. A charged defect's values depend on where its electrons go, and have the Fermi level tied to the valence band's top unless they name the conduction band. Where a strain splits either edge, dipoles and slopes take its mean. The barrier is the saddle's energy over the lowest form's, which needn't lie beside it, and leaves out the defect's formation. The migration dipole is the saddle's less the mean over the lowest form's orientations, and a positive migration volume means that pressure raises the barrier. Under biaxial strain the crystal is a film on the named plane with a free face, and under uniaxial stress a bar along the named direction with free sides, both by linear elasticity. Slopes are for the printed orientation under each equivalent plane or direction. The series takes at each sign the one that lowers the energy most, as if the defect could turn, and does so for the form and the saddle separately, so it gives the easiest copy of this hop, which needn't be enough for long-range travel. The barrier's slopes hold only while a strain splits the lowest form's orientations by less than kT.", "notes": ["Another form lay within 0.15 eV of the lowest, and could fall below it under strain.", "This charge needn't be the stable one at a given Fermi level.", "Without strain, one such path runs only within one plane, or any equivalent one, and the search found none as low that spreads further."], "host_crystal": {"space_group": "P6_3mc", "a_b_c_Å": {"r²SCAN": [3.184, 3.184, 5.184], "HSE06": [3.185, 3.185, 5.178], "PBEsol": [3.183, 3.183, 5.185]}, "volume_per_atom_Å3": {"r²SCAN": 11.38, "HSE06": 11.37, "PBEsol": 11.37}, "bulk_modulus_GPa": {"r²SCAN": 196, "HSE06": 199, "PBEsol": 189}, "elastic_constants_in_r²SCAN_GPa": {"C11": 362, "C12": 133, "C13": 94, "C33": 400, "C44": 98, "C66": 115}, "band_gap_eV": {"r²SCAN": 2.37, "HSE06": 3.22, "PBEsol": 1.89}, "gap_under_pressure_meV_per_GPa": {"r²SCAN": 35.7, "HSE06": 38.6, "PBEsol": 34.9}}, "lowest_form": {"charge": 2, "net_spin_μB": 0, "structure_in_r²SCAN": {"point_group_within_0.1_Å": "m", "in_words": "One Ge lies between the sites, with 1 N at 1.84 Å, 2 N at 2.05 to 2.06 Å and 5 Ga at 2.38 to 2.55 Å. One N has 1 Ge at 1.84 Å and 3 Ga at 1.95 to 2.01 Å, and lies 0.51 Å from a site of N, which in the perfect crystal has 4 neighbours at a mean 1.95 Å. The host's other largest moves are Ga by 0.64 Å, Ga by 0.37 Å and Ga by 0.37 Å.", "nearest_atoms_Å": ["N 0.61 -0.35 0.60", "Ge -0.61 0.35 -0.60", "Ga 2.29 -1.32 0.79", "Ga -0.95 -1.53 1.02", "Ga 0.85 1.59 1.02", "N -2.40 -0.38 0.10", "N -0.87 2.27 0.11", "Ga 0.64 -0.36 -2.50", "Ga -0.91 2.43 -2.02", "Ga -2.56 -0.42 -2.04"]}, "Bader_charges_and_volumes_in_r²SCAN": "Ge +1.04 e and 11.1 Å³; N -1.68 e and 13.4 Å³; the perfect host's Ga +1.67 e and 9.2 Å³; the perfect host's N -1.67 e and 13.6 Å³", "elastic_dipole_eV": {"r²SCAN": [20.0, 22.9, 34.6, -0.9, 1.6, 2.5], "HSE06": [18.9, 22.1, 34.8, -1.1, 1.8, 2.7], "PBEsol": [20.8, 23.1, 31.0, -0.6, 1.1, 2.0]}, "relaxation_volume_Å3": {"r²SCAN": 21.1, "HSE06": 20.4, "PBEsol": 21.2}, "relaxation_volume_with_the_Fermi_level_at_the_conduction_band_Å3": {"r²SCAN": 32.5, "HSE06": 32.8, "PBEsol": 32.4}}, "saddle": {"charge": 2, "net_spin_μB": 0, "structure_in_r²SCAN": {"point_group_within_0.1_Å": "1", "in_words": "One Ge lies between the sites, with 2 N at 1.83 to 1.90 Å, 1 Ga at 2.26 Å and 2 Ga at 2.56 to 2.60 Å. One Ga lies between the sites, with 2 N at 1.87 Å, 1 N at 2.10 Å, 1 Ge at 2.26 Å and 2 Ga at 2.52 to 2.58 Å. A site of Ga, which in the perfect crystal has 4 neighbours at a mean 1.95 Å, is empty, with 3 N at 2.11 to 2.27 Å and 1 N at 2.50 Å from its middle. The host's other largest moves are N by 0.57 Å, Ga by 0.41 Å, N by 0.36 Å and Ga by 0.33 Å.", "nearest_atoms_Å": ["Ga -0.06 -0.72 -0.91", "Ge 0.27 0.75 0.77", "N -0.28 0.13 2.40", "N 1.73 -1.29 -0.81", "N -1.88 -1.06 -0.62", "N -0.27 2.11 -0.44", "N -0.17 -0.09 -2.90", "Ga 1.64 -1.10 -2.73", "Ga 1.49 2.90 0.09", "Ga -1.97 -1.03 -2.61", "Ga -0.30 2.01 2.98"]}, "Bader_charges_and_volumes_in_r²SCAN": "Ge +1.06 e and 12.8 Å³; Ga +1.40 e and 9.8 Å³", "elastic_dipole_eV": {"r²SCAN": [25.5, 33.1, 20.7, 6.0, -4.3, -4.4], "HSE06": [24.8, 32.6, 20.3, 5.9, -4.7, -4.6], "PBEsol": [24.8, 32.0, 19.6, 6.1, -3.8, -3.9]}, "relaxation_volume_Å3": {"r²SCAN": 21.6, "HSE06": 20.8, "PBEsol": 21.6}, "relaxation_volume_with_the_Fermi_level_at_the_conduction_band_Å3": {"r²SCAN": 33.0, "HSE06": 33.2, "PBEsol": 32.8}}, "hop": {"largest_moves_between_its_ends": "Ge by (-1.2, -0.2, -0.8) Å and Ga by (0.0, -0.9, -0.5) Å", "barrier_eV": {"r²SCAN": 0.77, "HSE06": 0.83, "PBEsol": 0.79}, "migration_dipole_eV": {"r²SCAN": [4.1, 11.7, -13.9, 6.0, -4.3, -4.4], "HSE06": [4.3, 12.1, -14.5, 5.9, -4.7, -4.6], "PBEsol": [2.8, 10.1, -11.4, 6.1, -3.8, -3.9]}, "migration_volume_Å3": {"r²SCAN": 0.5, "HSE06": 0.5, "PBEsol": 0.5}, "slopes_of_the_barrier": {"meV_per_%_of_biaxial_strain": {"(0 0 1)": {"r²SCAN": -222, "HSE06": -234, "PBEsol": -184}}, "meV_per_%_of_strain_under_uniaxial_stress": {"[1 0 0]": {"r²SCAN": -25, "HSE06": -27, "PBEsol": -13}, "[1 1 0]": {"r²SCAN": -50, "HSE06": -53, "PBEsol": -41}, "[0 1 0]": {"r²SCAN": -150, "HSE06": -158, "PBEsol": -130}}}, "classical_rates_with_an_assumed_prefactor_of_1e13_per_s": {"at_400_°C": {"log10_of_hops_per_s": {"r²SCAN": 7.3, "HSE06": 6.8, "PBEsol": 7.1}, "factor_at_1_GPa_of_pressure": {"r²SCAN": 0.95, "HSE06": 0.95, "PBEsol": 0.95}, "range_of_the_methods_in_decades": 0.5}, "at_1000_°C": {"log10_of_hops_per_s": {"r²SCAN": 10.0, "HSE06": 9.7, "PBEsol": 9.9}, "factor_at_1_GPa_of_pressure": {"r²SCAN": 0.97, "HSE06": 0.97, "PBEsol": 0.97}, "range_of_the_methods_in_decades": 0.3}}}, "agreement_of_the_methods": "Each of the defect's volumes and slopes has 3 methods. Of the 9 that aren't close to zero, they agree on every sign, and their range is a median 9% of the largest size.", "series_in_r²SCAN": {"hydrostatic_pressure": {"volume_change_%": [-1.5, 0.0, 1.5], "pressure_GPa": [3.05, 0.0, -2.84], "lowest_form": {"mean_distance_from_Ge_to_its_3_nearest_N_Å": [1.979, 1.986, 1.991]}, "saddle": {"mean_distance_from_Ge_to_its_2_nearest_N_Å": [1.853, 1.862, 1.871]}, "barrier_eV": [0.774, 0.766, 0.756]}, "biaxial_strain_on_(0 0 1)": {"strain_%": [-2.0, -1.0, 0.0, 1.0, 2.0], "stress_GPa": [-9.67, -4.67, 0.0, 4.32, 8.31], "volume_change_per_unit_strain": 1.53, "lowest_form": {"mean_distance_from_Ge_to_its_3_nearest_N_Å": [1.949, 1.965, 1.986, 2.014, 2.145]}, "saddle": {"mean_distance_from_Ge_to_its_2_nearest_N_Å": [1.844, 1.852, 1.862, 1.873, 1.886]}, "barrier_eV": [1.239, 0.997, 0.766, 0.553, 0.376]}, "uniaxial_stress_along_[1 0 0]_unless_another_is_named": {"strain_%": [-1.0, 0.0, 1.0], "stress_GPa": [-3.1, 0.0, 2.98], "volume_change_per_unit_strain": 0.52, "lowest_form": {"direction": ["[1 0 0]", null, "[1 1 0]"], "mean_distance_from_Ge_to_its_3_nearest_N_Å": [1.978, 1.986, 1.993]}, "saddle": {"direction": ["[1 0 0]", null, "[0 1 0]"], "mean_distance_from_Ge_to_its_2_nearest_N_Å": [1.86, 1.862, 1.865]}, "barrier_eV": [0.81, 0.766, 0.652]}}, "run_times": ["r²SCAN relaxation and search for lower states of the perfect supercell, in the DFT code (156 atoms): 181 s on 8 vCPUs (AMD EPYC).", "r²SCAN relaxation and search for lower states, in the DFT code (157 atoms): 250 s on 8 vCPUs (AMD EPYC).", "r²SCAN relaxations and searches for lower states under strain of the perfect supercell, in the DFT code, 5 runs (156 atoms): 207 to 513 s each on 8 vCPUs (AMD EPYC).", "r²SCAN relaxations and searches for lower states under strain, in the DFT code (157 atoms): 2,652 s on 8 vCPUs (Intel Xeon).", "r²SCAN saddle search and search for lower states, in the DFT code (157 atoms): 1,737 s on 8 vCPUs (Intel Xeon).", "r²SCAN saddle searches and searches for lower states under strain, in the DFT code (157 atoms): 3,012 s on 8 vCPUs (Intel Xeon).", "HSE06 relaxation and search for lower states of the perfect supercell, in the DFT code (156 atoms): 30 s on one H200.", "HSE06 relaxation and search for lower states, in the DFT code (157 atoms): 31 s on one H200.", "HSE06 saddle search and search for lower states, in the DFT code (157 atoms): 30 s on one H200.", "PBEsol relaxation and search for lower states of the perfect supercell, in the DFT code (156 atoms): 77 s on 8 vCPUs (AMD EPYC).", "PBEsol relaxation and search for lower states, in the DFT code (157 atoms): 253 s on 8 vCPUs (Intel Xeon).", "PBEsol saddle search and search for lower states, in the DFT code (157 atoms): 193 s on 8 vCPUs (Intel Xeon)."]}